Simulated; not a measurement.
{"material": "amorphous AlYO₃ on Si", "family": "amorphous insulators on silicon, germanium and other cubic channels", "design": {"channel": "Si", "host": "Y", "guest": "Al", "share": 0.5, "nitrogen": 0}, "what": "one cell of amorphous AlYO₃", "formula": "Al22Y22O66", "method": "Quenched from the melt with the learned potential PET-MAD, which also gave the vibrations, and relaxed with its cell in r²SCAN (our DFT code). The gap with vibrations is from one snapshot, so its difference from the gap at rest is noisy. A gap is at Γ. It passes over one filled level for every 20 anions, and up to as many empty ones that are spread over fewer than ten atoms. The optical permittivity is from r²SCAN in VASP.", "check_against_measurements": {"summary": "This method failed its check, against internal photoemission from one group on 12 channels and photoemission from seven groups on silicon. Between channels, a change in the insulator's conduction edge over the channel's valence edge was 0.68 eV off (root mean square), where 0.5 was allowed and predicting no change gives 0.70. A change of insulator was 0.69 eV off for electrons, against 0.64, and 0.87 for holes, against 0.92. Without silica, both were about twice as far off as predicting no change. Against internal photoemission, the conduction edges of insulators other than silica lay 0.5 eV too low on silicon, on average, and 0.5 eV too high on germanium. Barriers for holes were 0.7 eV too high on average, and Al₂O₃'s and HfO₂'s on silicon 0.9 to 2.3 eV too high. Nine of the alloy channels weren't compared, SiGe among them. The channel's gap, which the barrier for electrons subtracts, is unchecked, as are the density, the permittivity and the bonds.", "properties": {}}, "caveats": ["By our own rule, a cell is partly crystallised if its cations' strongest Bragg peak is over half a perfect crystal's. Glassy ones have 0.15 to 0.4 of it, and some lie between.", "The hybrid's gaps of these glasses can miss those of real films by about 2 eV either way. Silica's is 9.9 eV against a measured 8.9 (Afanas'ev and Stesmans, 2000)."], "quench_ps": 13.8, "partly_crystallised": false, "density_g_cm3": 4.142, "optical_permittivity_zz": 3.272, "gap_ev": {"r2scan": 4.313, "hse06": 5.343, "dielectric_dependent_pbe0": 6.596, "dielectric_dependent_pbe0_with_vibrations": 6.245}, "cations": {"Al": {"anions_around": 4.273, "median_bond_angstrom": 1.781}, "Y": {"anions_around": 6.636, "median_bond_angstrom": 2.318}}, "largest_force_left_ev_angstrom": 0.027, "structure_from_learned_potential": {"lattice_angstrom": [[11.319, 0.0, 0.0], [0.0, 11.319, 0.0], [0.0, 0.0, 11.319]], "sites_fractional": [["O", 0.8105, 0.7824, 0.2953], ["Al", 0.7287, 0.8135, 0.9399], ["O", 0.5109, 0.9123, 0.0098], ["O", 0.1637, 0.572, 0.2276], ["Al", 0.7107, 0.4203, 0.1817], ["O", 0.7026, 0.6477, 0.6636], ["Al", 0.071, 0.7978, 0.5604], ["O", 0.3173, 0.0824, 0.9966], ["O", 0.2369, 0.2028, 0.2362], ["Y", 0.5043, 0.5437, 0.0494], ["O", 0.3421, 0.9212, 0.6169], ["Y", 0.7066, 0.5691, 0.834], ["O", 0.1901, 0.0362, 0.8125], ["Y", 0.9838, 0.5383, 0.1628], ["O", 0.9903, 0.609, 0.3649], ["O", 0.4193, 0.5025, 0.5961], ["O", 0.6567, 0.8841, 0.8217], ["Y", 0.109, 0.444, 0.8743], ["Al", 0.1793, 0.9982, 0.9723], ["O", 0.4916, 0.0535, 0.7658], ["O", 0.0419, 0.8492, 0.4062], ["Al", 0.9619, 0.7519, 0.3183], ["Al", 0.9593, 0.5622, 0.6086], ["O", 0.7936, 0.5306, 0.2468], ["Y", 0.6978, 0.0652, 0.892], ["O", 0.0531, 0.0935, 0.9958], ["O", 0.5109, 0.5118, 0.8503], ["O", 0.4168, 0.0158, 0.2016], ["Al", 0.2489, 0.1877, 0.3951], ["Y", 0.3233, 0.6644, 0.6654], ["O", 0.3207, 0.7773, 0.2608], ["O", 0.6448, 0.4247, 0.6708], ["Y", 0.0201, 0.0461, 0.431], ["O", 0.841, 0.4828, 0.5435], ["O", 0.2671, 0.4708, 0.4064], ["Y", 0.9744, 0.2176, 0.133], ["O", 0.4275, 0.2898, 0.7182], ["Y", 0.2474, 0.3837, 0.5873], ["O", 0.6968, 0.4558, 0.0299], ["Al", 0.6436, 0.2054, 0.1658], ["O", 0.4282, 0.7199, 0.4837], ["Al", 0.8155, 0.3467, 0.9778], ["Y", 0.9544, 0.3452, 0.4468], ["O", 0.2401, 0.5101, 0.7411], ["O", 0.1213, 0.2275, 0.474], ["O", 0.62, 0.704, 0.9688], ["O", 0.3909, 0.7082, 0.0272], ["Y", 0.7745, 0.8352, 0.6669], ["Al", 0.2084, 0.9363, 0.6969], ["O", 0.0226, 0.36, 0.2596], ["O", 0.0957, 0.9572, 0.5909], ["O", 0.8384, 0.7349, 0.866], ["O", 0.1855, 0.6971, 0.4989], ["Al", 0.4864, 0.7831, 0.9262], ["Y", 0.4509, 0.5433, 0.3802], ["O", 0.5921, 0.8737, 0.5956], ["O", 0.375, 0.2453, 0.4591], ["O", 0.7839, 0.2806, 0.1409], ["O", 0.5866, 0.869, 0.3484], ["O", 0.8326, 0.0315, 0.7339], ["O", 0.0767, 0.4818, 0.5321], ["O", 0.5765, 0.1447, 0.0417], ["Y", 0.2875, 0.851, 0.4281], ["Al", 0.1413, 0.5694, 0.4001], ["O", 0.8129, 0.4099, 0.837], ["O", 0.6397, 0.1621, 0.5741], ["Al", 0.4821, 0.9126, 0.6991], ["Y", 0.2013, 0.7318, 0.1078], ["Al", 0.6906, 0.5314, 0.5493], ["O", 0.1621, 0.7849, 0.7104], ["O", 0.0064, 0.7517, 0.1687], ["O", 0.8664, 0.1717, 0.4468], ["O", 0.7841, 0.9266, 0.0278], ["O", 0.6613, 0.6573, 0.4444], ["O", 0.1349, 0.2744, 0.7681], ["Al", 0.4924, 0.4366, 0.7168], ["Y", 0.9857, 0.1447, 0.8034], ["Al", 0.5439, 0.181, 0.6999], ["Y", 0.0292, 0.7151, 0.8405], ["O", 0.9618, 0.3899, 0.026], ["O", 0.403, 0.4835, 0.195], ["O", 0.2469, 0.3518, 0.9915], ["Y", 0.2954, 0.2192, 0.8589], ["O", 0.9905, 0.5457, 0.7579], ["O", 0.1053, 0.8568, 0.9539], ["O", 0.1805, 0.9506, 0.1326], ["O", 0.6531, 0.2285, 0.7978], ["O", 0.5874, 0.338, 0.2267], ["Al", 0.5695, 0.7822, 0.4753], ["Al", 0.2663, 0.0478, 0.2145], ["Al", 0.7537, 0.324, 0.726], ["Y", 0.7534, 0.9746, 0.3367], ["O", 0.6439, 0.1216, 0.2922], ["O", 0.4312, 0.7887, 0.7842], ["O", 0.8489, 0.1936, 0.9411], ["O", 0.6056, 0.4387, 0.4436], ["O", 0.5796, 0.6441, 0.2185], ["O", 0.8221, 0.9659, 0.5143], ["Al", 0.7147, 0.6578, 0.2971], ["Al", 0.4558, 0.0481, 0.0553], ["O", 0.946, 0.7237, 0.6117], ["O", 0.9338, 0.0429, 0.2413], ["Al", 0.7995, 0.1138, 0.5868], ["Y", 0.4876, 0.8205, 0.19], ["Y", 0.2432, 0.3949, 0.1861], ["Y", 0.5634, 0.2552, 0.4157], ["O", 0.8686, 0.2439, 0.6608], ["Y", 0.9679, 0.9241, 0.0909], ["O", 0.096, 0.6048, 0.9889], ["O", 0.2289, 0.0311, 0.3713]]}, "structure_after_r2scan": {"lattice_angstrom": [[11.227, -0.107, 0.094], [-0.107, 11.363, -0.143], [0.094, -0.143, 11.332]], "sites_fractional": [["O", 0.8114, 0.7862, 0.2946], ["Al", 0.7301, 0.8164, 0.9406], ["O", 0.5088, 0.9128, 0.0065], ["O", 0.1656, 0.5713, 0.2275], ["Al", 0.7049, 0.4211, 0.1833], ["O", 0.7029, 0.6455, 0.6653], ["Al", 0.0724, 0.7987, 0.5596], ["O", 0.3164, 0.0845, 0.9957], ["O", 0.2432, 0.2028, 0.2399], ["Y", 0.5034, 0.5453, 0.0459], ["O", 0.3459, 0.9251, 0.6173], ["Y", 0.7129, 0.57, 0.834], ["O", 0.1885, 0.0379, 0.8139], ["Y", 0.9844, 0.5364, 0.164], ["O", 0.9901, 0.6107, 0.3653], ["O", 0.4209, 0.5002, 0.5985], ["O", 0.6586, 0.8808, 0.8227], ["Y", 0.1027, 0.4435, 0.873], ["Al", 0.1779, 0.999, 0.9737], ["O", 0.4971, 0.0522, 0.771], ["O", 0.0442, 0.849, 0.4076], ["Al", 0.962, 0.7516, 0.3198], ["Al", 0.9588, 0.5624, 0.6069], ["O", 0.7922, 0.5329, 0.2448], ["Y", 0.6956, 0.0656, 0.8914], ["O", 0.0484, 0.0896, 0.9954], ["O", 0.5138, 0.5129, 0.8493], ["O", 0.4171, 0.016, 0.1994], ["Al", 0.251, 0.1889, 0.3971], ["Y", 0.3242, 0.6644, 0.6609], ["O", 0.3209, 0.7833, 0.257], ["O", 0.648, 0.421, 0.6692], ["Y", 0.0218, 0.0436, 0.4326], ["O", 0.8414, 0.4808, 0.5404], ["O", 0.2668, 0.4708, 0.4045], ["Y", 0.9675, 0.2158, 0.1291], ["O", 0.4297, 0.2882, 0.7221], ["Y", 0.2446, 0.3854, 0.5873], ["O", 0.6929, 0.4543, 0.0321], ["Al", 0.6381, 0.2054, 0.1684], ["O", 0.4277, 0.7165, 0.4798], ["Al", 0.8122, 0.3466, 0.9783], ["Y", 0.9546, 0.3401, 0.447], ["O", 0.2342, 0.5151, 0.7403], ["O", 0.1203, 0.2276, 0.4748], ["O", 0.6206, 0.7057, 0.9693], ["O", 0.391, 0.7072, 0.0248], ["Y", 0.7754, 0.8339, 0.6657], ["Al", 0.2095, 0.9385, 0.6968], ["O", 0.0225, 0.357, 0.2592], ["O", 0.0961, 0.9583, 0.5935], ["O", 0.8423, 0.7374, 0.8691], ["O", 0.1868, 0.699, 0.4959], ["Al", 0.4875, 0.7817, 0.9227], ["Y", 0.4534, 0.5385, 0.3758], ["O", 0.5934, 0.8705, 0.5969], ["O", 0.375, 0.2497, 0.4643], ["O", 0.7788, 0.2826, 0.141], ["O", 0.5838, 0.8712, 0.35], ["O", 0.8312, 0.0326, 0.7328], ["O", 0.0766, 0.4829, 0.5294], ["O", 0.5747, 0.146, 0.0413], ["Y", 0.2924, 0.8526, 0.4274], ["Al", 0.1416, 0.5698, 0.3982], ["O", 0.8144, 0.4093, 0.8391], ["O", 0.6392, 0.1586, 0.5756], ["Al", 0.4829, 0.9126, 0.7005], ["Y", 0.2018, 0.7321, 0.106], ["Al", 0.6918, 0.5315, 0.5484], ["O", 0.1636, 0.7874, 0.7075], ["O", 0.0079, 0.7494, 0.1701], ["O", 0.8629, 0.166, 0.4444], ["O", 0.7822, 0.9314, 0.0301], ["O", 0.6649, 0.66, 0.4455], ["O", 0.1348, 0.2739, 0.7666], ["Al", 0.4946, 0.4357, 0.716], ["Y", 0.9866, 0.1411, 0.8036], ["Al", 0.5452, 0.1801, 0.704], ["Y", 0.0328, 0.713, 0.8388], ["O", 0.9595, 0.3897, 0.027], ["O", 0.4032, 0.4819, 0.1908], ["O", 0.2389, 0.3518, 0.992], ["Y", 0.2927, 0.2205, 0.8604], ["O", 0.9853, 0.5447, 0.7558], ["O", 0.1081, 0.8551, 0.9538], ["O", 0.1773, 0.9538, 0.133], ["O", 0.6559, 0.2289, 0.7996], ["O", 0.5821, 0.3367, 0.233], ["Al", 0.5698, 0.782, 0.4731], ["Al", 0.2667, 0.0478, 0.2167], ["Al", 0.7566, 0.3237, 0.7256], ["Y", 0.7542, 0.981, 0.3387], ["O", 0.6428, 0.1227, 0.2925], ["O", 0.4294, 0.7889, 0.7826], ["O", 0.8488, 0.1945, 0.9407], ["O", 0.6076, 0.4402, 0.4428], ["O", 0.5793, 0.6459, 0.2199], ["O", 0.8247, 0.9637, 0.5146], ["Al", 0.7154, 0.6602, 0.2962], ["Al", 0.4534, 0.0477, 0.0528], ["O", 0.9471, 0.7227, 0.6125], ["O", 0.9356, 0.042, 0.2423], ["Al", 0.7991, 0.1115, 0.5874], ["Y", 0.4909, 0.8226, 0.1869], ["Y", 0.2409, 0.3921, 0.1871], ["Y", 0.5652, 0.255, 0.4214], ["O", 0.8713, 0.2429, 0.6582], ["Y", 0.9665, 0.9188, 0.0935], ["O", 0.0937, 0.6047, 0.9879], ["O", 0.2311, 0.032, 0.3736]]}, "run_times": ["r²SCAN and HSE06 on the channel's crystal in our DFT code (8 atoms): 26 s on 16 vCPUs (Intel Xeon).", "melt, quench and vibrations of the glass with PET-MAD, 6 runs (110 atoms): 1,494 to 2,301 s each on 4 vCPUs (AMD EPYC).", "r²SCAN relaxation of the glass in our DFT code, 6 runs (110 atoms): 90 to 662 s each on 16 vCPUs (AMD EPYC, Intel Xeon).", "levels of the glass in our DFT code, once with HSE06 and twice with dielectric-dependent PBE0, 6 runs (110 atoms): 173 to 328 s each on 16 vCPUs (AMD EPYC, Intel Xeon).", "melt and quench of the insulator on the channel with PET-MAD, 10 runs (224 atoms): 811 to 1,149 s each on 16 vCPUs (AMD EPYC, Intel Xeon).", "r²SCAN relaxation of the stack in our DFT code, 10 runs (224 atoms): 106 to 423 s each on 16 vCPUs (AMD EPYC, Intel Xeon)."]}